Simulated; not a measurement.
{"property": "capture of carriers at a defect's level", "host": "α-Al₂O₃", "formula": "Al2O3", "space_group": "R-3c", "defect": "F on a site of O next to La on a site of Al", "symbol": "F_O–La_Al", "level": "(0/-1)", "series": ["Capture at the levels of F_O–La_Al in α-Al₂O₃", "Capture at the (0/-1) level of F_O in α-Al₂O₃, alone and with a neighbouring defect", "Capture at the (0/-1) level of La_Al in α-Al₂O₃, alone and with a neighbouring defect"], "method": "Every value is calculated by DFT, and not measured, in our plane-wave PAW DFT code. Each is under its method's name: the screened hybrid HSE06; DD-r²SCAN, which is r²SCAN with a share of 1/ε∞ = 0.322 of unscreened exact exchange; the middle-range hybrid HISS; or plain r²SCAN, whose gap is too narrow. The cell has 190 sites, on r²SCAN's lattice, with one mean-value k-point and smooth cutoffs centred on 510 eV (HSE06 and HISS) and 570 eV (DD-r²SCAN and r²SCAN). Each charge's start came from a search of many sites, shapes and spins in r²SCAN and HSE06, on an earlier build. HSE06 relaxed those starts. To find two states that a downhill path joins, one charge's structure is then given the other charge and relaxed. Each method relaxed both states at those spins, and followed each along the line through the minima, with closed shells kept unpolarised. Lower electronic states were searched for at both minima's structures, and not at the other points. The points take a looser SCF tolerance than the default, which moved a test's energy by under 0.2 meV. Where the carrier leaves its orbital on the defect, the difference of the two curves is extended as a straight line. Levels have Kumagai and Oba's correction (Phys. Rev. B 89, 195205), and count from that method's own band edges. The ions beyond the cell are added, as a second vibration that a point charge displaces, to the relaxation energies, Huang–Rhys factors, light, barriers and cross-sections. Cross-sections follow Alkauskas, Yan and Van de Walle (Phys. Rev. B 90, 075202), on each method's anharmonic curves. All take HSE06's electron–phonon coupling with the bands within 26 meV of the edge, uncorrected for the cell's charge, and a point charge's Sommerfeld factor at HSE06's harmonic mean mass. That analysis is by our own code. There is no spin–orbit coupling, dispersion term, vibrational entropy or narrowing of the gap by vibrations.", "lab_check": {"result": "This kind missed most of the marks that were set before it was compared with measurements. Only its levels passed. The figures are HSE06's, mostly for Si, Ge and GaN, and no gate oxide or silicon nitride was checked.", "levels": "Passed in HSE06 and DD-r²SCAN, and missed in the other two. 55 of 57 were found, and missed by 0.13 eV on average (10% of the gap), and by up to 0.67. DD-r²SCAN's missed by 0.13, HISS's by 0.18 and r²SCAN's by 0.28. Differences within a host missed by 0.14 eV, which is 90% of their mean size, though those over 0.2 eV had the right sign in 93% of pairs. The only three in oxides (Ga₂O₃ and ZnO) were all about 0.4 eV too shallow (34 to 71% of their depth). HSE06's gaps of GaN and AlN are 8% too narrow, and the other hybrids' 5 to 16% too wide. Oxides' gaps may be further off.", "relaxation_energies": "Missed. 20 were too large by 0.17 eV on average (53% of the measured mean), as an offset and not a factor, and the other hybrids' were larger still. In GaN about 0.07 eV of that comes from how the measured ones are defined. Changes within a host were good to 28%, and those over 0.1 eV had the right sign in 96% of pairs. Ten phonon energies were 37% too low, largely as they leave out the ions beyond the cell.", "light": "Missed. All 16 energies were too low, by 0.45 eV on average (17%; DD-r²SCAN's missed by 12% and HISS's by 11%) and by up to 1.3 in ZnO, though changes over 0.2 eV within a host all had the right sign. Ten widths in GaN were within 11% on average, but their order was unreliable.", "cross_sections": "Missed badly. 30 of 44 got a value. The 16 that release under three times their relaxation energy were off by a median factor of 10, and by up to 10⁵. The other 14 were off by a median factor of about 6,000, and by up to 10¹⁰ or more, nearly all too low, as were all 7 at attractive centres.", "barriers": "Missed. The cross-sections' own had a value for only 11, which missed by 0.02 eV on average, or as much as their size. Of the 16 classical barriers on the curves, 8 were under 0.1 eV, and the rest were 0.12 to 2.3 eV. So a high barrier or a small cross-section here doesn't show that the real capture is slow."}, "known_error": "A random sample, of 69 levels of 25 defects, was repeated in HSE06 in a cell about twice as large, at one k-point. In gaps over 2 eV the levels moved by 0.3% of the gap on average, the relaxation energies by 1.5% of their mean and the barriers by 5% of theirs. In narrower gaps those were 1.3%, 7% and 27%, the last mostly in a few cases. Cross-sections typically moved under twofold, but at worst by over 10⁵ (in Ge). By the later, fuller set of those repeats, about one in nine distances between the minima, and one in seven Huang–Rhys factors, moved by 10% or more. Searching 26 crossings in all coordinates changed their barriers by about 20% of their mean, and lowered 5 by over 0.1 eV. In a small cell, VASP's HSE06 repeated 172 sums of the two relaxation energies to 0.3% of their mean in the wider gaps, and to 0.5% in the narrower. In one more it ended in another electronic state, and was 55% higher. A barrier that rests on an extended curve is rough. Searching 61 defects again, with three times the random moves, found a lower state at 7 of their 183 stable charges (4%).", "definitions": "Q is the mass-weighted distance along the straight line from the higher charge's minimum (x = 0) to the lower's (x = 1). A charge's relaxation energy is its energy at the other's structure above its own minimum. Its phonon energy is from the cell's curvature along Q about that minimum, and its Huang–Rhys factor counts the phonons in its relaxation. A barrier on the curves is the least classical energy at which the two states meet, with the carrier at its band's edge. Tunnelling or a crossing off the line can make a real activation energy far lower, and a repulsive centre's field adds to it. Marcus's is (released − λ)²/4λ, for the mean relaxation energy λ, where the two are within twofold. A capture is inverted if it releases more than the final charge's relaxation energy. Light's energies are vertical ones, between the level and that band's edge. They're given where they lie in the gap and both charges keep the carrier on the defect, and don't show that it glows. A width is at half height, for a Gaussian. It takes one vibration along the line for all those in the cell, and so is narrower than they would give wherever soft and stiff ones both take part. A cross-section is for direct capture by many phonons alone, into one final structure, and is the coefficient over √(3kT/m), with the density-of-states mass. It leaves out capture through excited or hydrogen-like states, other vibrations, Auger capture and light, so a real one can be far larger. The carrier is taken to be in its band, though many oxides trap holes by themselves. A host's atom between the sites, with an empty site beside it, has sometimes just swung aside by about 1 Å, with its bonds whole. A small v is a vacancy.", "notes_with_values_in_HSE06_unless_they_name_another_method": ["Some of these results are doubtful; see the notes after them."], "band_gap_eV": {"HSE06": 8.11, "DD-r²SCAN": 10.15, "HISS": 9.45, "r²SCAN": 7.15}, "level_above_valence_band_eV": {"HSE06": 6.58, "DD-r²SCAN": 7.87, "HISS": 7.4, "r²SCAN": 5.9}, "distance_between_the_minima_u½Å": {"HSE06": 3.39, "DD-r²SCAN": 3.43, "HISS": 3.47, "r²SCAN": 3.44}, "longest_move_of_an_atom_Å": {"HSE06": 0.57, "DD-r²SCAN": 0.58, "HISS": 0.58, "r²SCAN": 0.57}, "part_of_each_relaxation_energy_from_ions_beyond_the_cell_eV": 0.39, "states": [{"charge": 0, "net_spin_μB": 1, "structure_in_HSE06": "One La lies 0.64 Å from a 6-fold site of Al, with 9 O at 2.15 to 3.05 Å and 1 F at 2.22 Å. One F lies between the sites, with 2 Al at 1.75 to 2.24 Å, 2 O at 2.20 to 2.26 Å and 1 La at 2.22 Å. A 4-fold site of O is empty, 1.55 Å from the La and 1.03 Å from the F. Those two atoms are 2.22 Å apart.", "relaxation_energy_eV": {"HSE06": 2.05, "DD-r²SCAN": 2.15, "HISS": 2.17, "r²SCAN": 2.02}, "phonon_energy_meV": {"HSE06": 37, "DD-r²SCAN": 38, "HISS": 38, "r²SCAN": 36}, "Huang_Rhys_factor": {"HSE06": 49.0, "DD-r²SCAN": 50.0, "HISS": 51.0, "r²SCAN": 49.0}}, {"charge": -1, "net_spin_μB": 0, "structure_in_HSE06": "One La lies 0.61 Å from a 6-fold site of Al, with 8 O at 2.18 to 2.94 Å and 1 F at 2.33 Å. One F lies between the sites, with 2 Al at 1.81 to 2.03 Å, 4 O at 2.17 to 2.29 Å and 1 La at 2.33 Å. A 4-fold site of O is empty, 1.51 Å from the La and 1.51 Å from the F. Those two atoms are 2.33 Å apart.", "relaxation_energy_eV": {"HSE06": 1.75, "DD-r²SCAN": 1.87, "HISS": 1.93, "r²SCAN": 1.66}, "phonon_energy_meV": {"HSE06": 38, "DD-r²SCAN": 39, "HISS": 39, "r²SCAN": 38}, "Huang_Rhys_factor": {"HSE06": 39.0, "DD-r²SCAN": 42.0, "HISS": 43.0, "r²SCAN": 37.0}}], "electron_capture": {"reaction": "F_O–La_Al(0) + e⁻ → F_O–La_Al(-1)", "centre": "neutral", "energy_released_eV": {"HSE06": 1.53, "DD-r²SCAN": 2.28, "HISS": 2.05, "r²SCAN": 1.25}, "barrier_on_the_curves_eV": {"HSE06": 0.01, "DD-r²SCAN": 0.04, "HISS": 0.0, "r²SCAN": 0.04}, "Marcus's_barrier_eV": {"HSE06": 0.02, "DD-r²SCAN": 0.01, "HISS": 0.0, "r²SCAN": 0.05}, "emitted_light_eV": {"DD-r²SCAN": 0.41, "HISS": 0.12}, "absorbed_light_that_frees_the_carrier_eV": {"HSE06": 3.58, "DD-r²SCAN": 4.43, "HISS": 4.22, "r²SCAN": 3.27}, "direct_multiphonon_cross_section_at_300_K_cm²": {"HSE06": 8.2e-14, "DD-r²SCAN": 4.7e-14, "HISS": 1e-13, "r²SCAN": 3.5e-14}, "its_range_among_the_hybrids_in_decades": 0.3, "in_HSE06": {"coupling_eV_per_u½Å": 0.092, "coupling_taken_at": "F_O–La_Al(-1)", "Sommerfeld_factor_at_300_K": 1.0, "coefficient_at_300_K_cm³_per_s": 1.6e-06, "cross_section_cm²": {"150 K": 1.3e-13, "450 K": 6.1e-14}, "its_activation_energy_near_300_K_eV": -0.02}}, "hole_capture": {"reaction": "F_O–La_Al(-1) + h⁺ → F_O–La_Al(0)", "centre": "attractive", "energy_released_eV": {"HSE06": 6.58, "DD-r²SCAN": 7.87, "HISS": 7.4, "r²SCAN": 5.9}, "barrier_on_the_curves_eV": {"HSE06": "over 2.5", "DD-r²SCAN": "over 2.5", "HISS": "over 2.5", "r²SCAN": "over 2.5"}, "Marcus's_barrier_eV": {"HSE06": "over 2.5", "DD-r²SCAN": "over 2.5", "HISS": "over 2.5", "r²SCAN": 2.23}, "emitted_light_eV": {"HSE06": 4.53, "DD-r²SCAN": 5.72, "HISS": 5.22, "r²SCAN": 3.88}, "its_width_at_0_K_eV": {"HSE06": 0.73, "DD-r²SCAN": 0.74, "HISS": 0.74, "r²SCAN": 0.72}, "absorbed_light_that_frees_the_carrier_eV": {"DD-r²SCAN": 9.74, "HISS": 9.32}, "doubts_on_the_cross_section": "In HSE06 the capture releases over three times its relaxation energy, where one vibration gives far too little, and other routes usually take over. An attractive centre often captures much faster through its hydrogen-like states.", "direct_multiphonon_cross_section_at_300_K_cm²": {"HSE06": "under 1e-24", "DD-r²SCAN": "under 1e-24", "HISS": "under 1e-24", "r²SCAN": "under 1e-24"}, "in_HSE06": {"coupling_eV_per_u½Å": 0.012, "coupling_taken_at": "F_O–La_Al(0)", "Sommerfeld_factor_at_300_K": 15.0}}, "agreement_between_methods": {"the_level_lies": {"in the gap's upper half": "HSE06, DD-r²SCAN, HISS and r²SCAN"}, "the_lower_barrier_on_the_curves_is": {"the electron's": "HSE06, DD-r²SCAN, HISS and r²SCAN"}, "the_electron's_capture_is": {"not inverted": "HSE06 and r²SCAN", "inverted": "DD-r²SCAN and HISS"}, "the_hole's_capture_is": {"inverted": "HSE06, DD-r²SCAN, HISS and r²SCAN"}, "range_of_λ_among_the_hybrids_as_percent_of_its_mean": 8}, "atoms_in_HSE06": {"orbital_that_takes_the_carrier": "By Löwdin's projections at x = 0.4 and one k-point, which can make like atoms differ, it has 30% on La1 (mostly d), 26% on Al2 (mostly p) and 7% on Al3 (mostly p), and 2% on the half of the atoms that is furthest from the defect.", "bonds_and_near_distances_that_change_most_Å_from_0_to_-1": ["Al4–F1 2.638 → 2.034", "Al1–O5 1.886 → 2.027", "Al1–O10 1.817 → 1.929", "La1–F1 2.224 → 2.328", "Al4–O12 1.989 → 2.089", "Al4–O11 1.977 → 2.073"], "columns": "atom | place at x = 0, in Å from the defect's middle | move to x = 1, in Å | moments at x = 0 and 1, in μB | Bader charges likewise", "nearest_atoms": ["La1 | 0.45 -1.14 -0.02 | -0.01 0.05 0.04 | 0.25 0.00 | 1.95 1.89", "F1 | -0.08 1.00 0.27 | 0.39 0.15 0.39 | 0.08 0.00 | -0.93 -0.94", "Al1 | 0.64 1.74 -1.15 | -0.15 -0.11 0.07 | 0.03 0.00 | 2.59 2.53", "Al2 | -1.87 0.15 -1.60 | 0.08 0.09 0.06 | 0.26 0.00 | 2.16 1.52", "Al3 | -1.96 0.21 1.19 | -0.01 0.00 -0.08 | 0.06 0.00 | 2.57 2.52", "O1 | -0.42 -3.09 -0.27 | 0.02 0.02 0.01 | 0.00 0.00 | -1.64 -1.65", "O2 | 2.61 -1.11 -0.26 | 0.00 0.00 -0.01 | 0.01 0.00 | -1.64 -1.64", "O3 | -1.19 1.68 2.04 | -0.08 0.00 0.00 | 0.00 0.00 | -1.71 -1.72", "O4 | -0.20 3.18 -0.30 | -0.06 -0.03 -0.01 | 0.00 0.00 | -1.72 -1.72", "O5 | 2.28 1.44 -0.27 | 0.07 -0.02 -0.04 | 0.00 0.00 | -1.72 -1.71", "O6 | 1.38 0.07 2.02 | 0.12 -0.10 0.10 | 0.00 0.00 | -1.67 -1.67", "O7 | -2.56 1.42 -0.20 | -0.09 0.06 0.01 | 0.04 0.00 | -1.74 -1.76", "O8 | -2.59 -1.16 -0.23 | -0.02 -0.01 0.01 | 0.07 0.00 | -1.75 -1.74", "O9 | -0.89 1.56 -2.40 | -0.04 0.04 -0.10 | 0.04 0.00 | -1.75 -1.76", "Al4 | 0.55 1.52 2.77 | -0.01 -0.05 -0.13 | 0.00 0.00 | 2.59 2.60", "O10 | 1.29 2.84 -2.44 | -0.02 -0.05 0.03 | 0.00 0.00 | -1.73 -1.73", "O11 | -0.18 2.79 4.10 | 0.00 0.00 -0.02 | 0.00 0.00 | -1.72 -1.72", "O12 | 2.01 1.54 4.12 | 0.01 0.00 0.00 | 0.00 0.00 | -1.73 -1.72"]}, "curves_in_HSE06": {"columns": "x | Q in u½Å | the cell's energy in eV above its own minimum, of F_O–La_Al(0) | of F_O–La_Al(-1). Brackets mark a point that the curve leaves out, as one charge's electrons are changing their state there or before it, and a dash one that wasn't obtained.", "points": ["-1.09 | -3.68 | 2.591 | (4.581)", "-0.81 | -2.75 | 1.411 | (3.517)", "-0.55 | -1.86 | 0.619 | (2.707)", "-0.28 | -0.96 | 0.157 | (2.012)", "0.00 | 0.00 | 0.000 | 1.350", "0.20 | 0.68 | 0.071 | 0.930", "0.40 | 1.36 | 0.276 | 0.563", "0.60 | 2.04 | 0.606 | 0.271", "0.80 | 2.72 | 1.062 | 0.073", "1.00 | 3.39 | 1.655 | 0.000", "1.28 | 4.35 | 2.762 | 0.181", "1.50 | 5.10 | 3.917 | 0.643", "1.71 | 5.80 | 5.337 | 1.452", "1.90 | 6.45 | 7.068 | 2.659"]}, "host_crystal": {"primitive_cell_Å": ["-4.7596 0.0000 0.0000", "2.3798 -4.1219 0.0000", "-2.3798 1.3740 4.3321"], "supercell_matrix": [[-2, -3, -1], [0, 2, -1], [3, 0, -1]], "nearest_image_Å": 12.7, "means_over_directions_in_r²SCAN": {"optical_permittivity": 3.1, "static_permittivity": 10.1, "mean_longitudinal_optical_phonon_meV": 108}, "masses_of_one_band_and_valley_in_HSE06": {"electron": {"density_of_states": 0.38, "harmonic_mean": 0.38}, "hole": {"density_of_states": 2.1, "harmonic_mean": 0.9}}}, "notes_on_the_results": {"notes_with_values_in_HSE06_unless_they_name_another_method": ["In F_O–La_Al(0), F has left its site.", "F_O–La_Al(0) is never the lowest charge (a negative U), by at least 0.37 eV: +1 and -1 are equal at 6.96 eV from the valence band's edge.", "In F_O–La_Al(-1), F has left its site."]}, "run_times": ["HSE06 relaxation and search for lower electronic states in our DFT code, 3 runs (190 atoms): 19 to 25 s each on one H100.", "HSE06 in our DFT code: both charges' relaxations, the points of both curves, and the searches for lower electronic states (190 atoms): 189 s on one H100.", "HSE06 relaxation of the perfect supercell, and band edges in the primitive cell, in our DFT code (190 atoms): 22 s on one H200.", "HSE06 electron–phonon couplings with the band edges in our DFT code (190 atoms): 120 s on one H100.", "DD-r²SCAN in our DFT code: both charges' relaxations, the points of both curves, and the searches for lower electronic states (190 atoms): 263 s on one H100.", "DD-r²SCAN relaxation of the perfect supercell, and band edges in the primitive cell, in our DFT code (190 atoms): 15 s on one H100.", "HISS in our DFT code: both charges' relaxations, the points of both curves, and the searches for lower electronic states (190 atoms): 258 s on one H100.", "HISS relaxation of the perfect supercell, and band edges in the primitive cell, in our DFT code (190 atoms): 28 s on one H200.", "r²SCAN in our DFT code: both charges' relaxations, the points of both curves, and the searches for lower electronic states (190 atoms): 1,105 s on 32 vCPUs (AMD EPYC 9755).", "r²SCAN relaxation of the perfect supercell, and band edges in the primitive cell, in our DFT code (190 atoms): 20 s on 32 vCPUs (Intel Xeon)."]}